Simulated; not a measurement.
{"formula": "K8I3Br4", "space_group": "C2/m", "property": "a calculation that gave no result", "of": {"calculation": "a fit to the energies of spin orders", "settings": {"transition": "Curie"}}, "method": {"name": "a fit to the energies of spin orders, for the crystal as relaxed in r²SCAN+rVV10", "program": "The DFT code for the ground state"}, "notes": ["The remaining notes are on the crystal's structure and ground state.", "r²SCAN+rVV10 can choose the wrong magnetic order, or give one to a crystal that really has none."], "caution": "The crystal's structure or ground state is in some doubt; see the notes after the results.", "structure": {"cell": {"a": 13.536, "b": 13.543, "c": 9.568, "beta": 134.92}, "sites": [["K", "4g", 0, 0.2563, 0], ["K", "4h", 0, 0.2523, 0.5], ["K", "4i", 0.2575, 0, 0.5117], ["K", "4i", 0.2596, 0, 0.0064], ["I", "2a", 0, 0, 0], ["I", "4e", 0.25, 0.25, 0], ["Br", "2b", 0, 0.5, 0], ["Br", "2d", 0, 0.5, 0.5], ["Br", "4f", 0.25, 0.25, 0.5]], "relaxed_in": "r²SCAN+rVV10", "starting_structure": "a calculated one from the Alexandria database"}, "ground_state": {"method": "r²SCAN+rVV10", "program": "dft", "energy_above_hull_meV_per_atom": 43, "magnetic_order": "ferromagnetic", "kind_of_order_is_decided_in_this_method": false}, "notes_on_the_results": {"notes": ["The calculation in r²SCAN+rVV10 gave no ordering temperature. The couplings were to be fitted to the energies of collinear orders. 11 runs were made, in cells of up to 15 atoms, of which 10 are left out, for moments that changed their sizes or directions. The k-meshes have 64 points. That leaves too few to fix the couplings, so there are no values. Spins that turn over or change size with their order don't follow a Heisenberg model.", "The remaining notes are on the crystal's structure and ground state.", "The magnetic order is undecided, since a rougher run with opposed spins, which are slight within the atomic spheres, ended near or below parallel spins and wasn't followed up.", "In r²SCAN+rVV10, a gap as narrow as this crystal's is often half the real one, or less."]}, "run_times": {"this_calculation": ["r²SCAN+rVV10 single point, 11 runs (15 atoms, 4×4×4 k-mesh, spin-polarised): 19 to 38 s each on 16 vCPUs (Intel Xeon), summing to 4.6 min."]}}